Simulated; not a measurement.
{"formula": "C12H24B2F8GdNa5O21", "space_group": "R32", "property": "band gap and magnetic moments under pressure", "method": {"name": "r²SCAN+rVV10, from cells of slightly less and more volume with the shape and atoms relaxed, at 0 K", "program": "dft", "known_error": "In our tests of r²SCAN on nine mostly stiff crystals without moments, the gap's dE/d ln V was on average 1.0 eV from the measured one and its dE/dP 7 meV per GPa, though a soft crystal's error per GPa can be many times that, and those tests say nothing of a magnet's slopes."}, "notes": ["The remaining notes are on the crystal's structure and ground state.", "The gap in r²SCAN+rVV10 is typically 20 to 30% too narrow, by our tests.", "r²SCAN+rVV10 can choose the wrong magnetic order, or give one to a crystal that really has none."], "caution": "Some of these results are doubtful; see the notes after them.", "values": {"gap_slope_with_pressure_meV_per_GPa": 70.1, "gap_slope_with_log_volume_eV": -1.55, "least_direct_gap_slope_with_log_volume_eV": -1.55, "log_moment_slope_with_log_volume": 0.0, "hydrostatic_bulk_modulus_GPa": 22.2}, "structure": {"cell": {"a": 9.364, "c": 28.009}, "sites": [["Na", "6c", 0, 0, 0.3078], ["Na", "9d", 0.6936, 0, 0], ["Gd", "3b", 0, 0, 0.5], ["H", "18f", 0.0152, 0.4249, 0.4462], ["H", "18f", 0.0135, 0.1621, 0.1802], ["H", "18f", 0.0235, 0.402, 0.2981], ["H", "18f", 0.1108, 0.206, 0.6065], ["B", "6c", 0, 0, 0.0658], ["C", "18f", -0.0045, 0.5141, 0.1005], ["C", "18f", 0.0342, 0.2728, 0.1994], ["O", "9e", 0.2646, 0, 0.5], ["O", "18f", 0.0263, 0.8282, 0.4426], ["O", "18f", 0.0709, 0.2237, 0.6374], ["O", "18f", 0.0694, 0.8313, 0.2667], ["F", "6c", 0, 0, 0.1153], ["F", "18f", 0.0726, 0.163, 0.9514]], "relaxed_in": "r²SCAN+rVV10", "starting_structure": "a measured one from the Crystallography Open Database"}, "ground_state": {"method": "r²SCAN+rVV10", "program": "dft", "energy_above_hull_meV_per_atom": 116, "band_gap_eV": 5.16, "magnetic_order": "ferromagnetic", "kind_of_order_is_decided_in_this_method": false}, "notes_on_the_results": {"notes": ["With 2% less and more volume (steps of 0.02 in ln V), and the shape and atoms relaxed, in the same magnetic order, the pressure changes by +0.48 and −0.41 GPa, which is a bulk modulus of 22.2 GPa. Each 1% of volume changes a by 0.46% and c by 0.07%.", "The r²SCAN+rVV10 gap changes by +30 meV when squeezed and by −32 meV when stretched, so dE/d ln V is −1.55 eV and dE/dP is 70.1 meV per GPa.", "The gap stays direct, so the least direct gap has nearly the same slope.", "The integral of the spin density's size, which is 0.10 μB per atom, changes by 0.00% when squeezed and by 0.00% when stretched, so d ln m/d ln V is 0.00. The net moment doesn't change.", "Its elastic constants didn't settle whether the structure is mechanically stable, and these results are for it with its symmetry kept.", "The remaining notes are on the crystal's structure and ground state.", "Its volume ends 7% smaller than in the measured structure from which it began.", "The magnetic order is undecided, since the lowest states are too close to rank with confidence. The spins lie 9.4 Å or more apart and hardly couple, so they would be paramagnetic at all but the lowest temperatures."]}, "run_times": {"this_property": ["r²SCAN+rVV10 relaxation in a fixed cell, 5 runs (73 atoms, 4×4×4 k-mesh, spin-polarised): from 1.8 min (4 steps) to 5.0 min (10 steps) on 16 vCPUs (AMD EPYC), summing to 16 min.", "r²SCAN+rVV10 single point with band energies, 3 runs (73 atoms, 4×4×4 k-mesh, spin-polarised): from 62 s (bands at 10 k-points) to 91 s (bands at 26 k-points) on 16 vCPUs (AMD EPYC), summing to 4.0 min.", "Together these used 5.3 vCPU-hours."]}}